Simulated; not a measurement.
{"formula": "Y3CBi", "space_group": "Cmcm", "property": "magnetic moments under pressure", "method": {"name": "r²SCAN, from cells of slightly less and more volume with the shape and atoms relaxed, at 0 K", "program": "dft", "known_error": "In our tests of r²SCAN on three strongly magnetic metals, the net moment's fall with pressure was within 12% of the measured one in two of them, but three times too small in YFe₂, and in 29 crystals whose d ln m/d ln V was 1 or more, another meta-GGA found no magnetic order in half, and typically differed by a factor of two in the rest."}, "notes": ["The values leave out spin–orbit coupling.", "The remaining notes are on the crystal's structure and ground state.", "r²SCAN can give a metal moments that are too large, or that the real one lacks, and can choose the wrong order."], "caution": "Some of these results are doubtful; see the notes after them.", "values": {"log_moment_slope_with_log_volume": null, "hydrostatic_bulk_modulus_GPa": 69.5}, "structure": {"cell": {"a": 3.886, "b": 12.866, "c": 9.738}, "sites": [["Y", "4c", 0, 0.0472, 0.25], ["Y", "8f", 0, 0.3792, 0.0468], ["C", "4a", 0, 0, 0], ["Bi", "4c", 0, 0.7484, 0.25]], "relaxed_in": "r²SCAN", "starting_structure": "a calculated one from the Open Quantum Materials Database"}, "ground_state": {"method": "r²SCAN", "program": "dft", "energy_above_hull_meV_per_atom": 0, "magnetic_order": "ferromagnetic", "kind_of_order_is_decided_in_this_method": false}, "notes_on_the_results": {"notes": ["With 2% less and more volume (steps of 0.02 in ln V), and the shape and atoms relaxed, in the same magnetic order, the pressure changes by +1.42 and −1.36 GPa, which is a bulk modulus of 69.5 GPa. Each 1% of volume changes a by 0.34%, b by 0.50% and c by 0.15%.", "The integral of the spin density's size, which is 0.15 μB per atom, changes by +20.76% when squeezed and by −5.74% when stretched. Those make no single slope, as where the spin state changes. The squeezed side alone gives a d ln m/d ln V of −10.38 and the stretched side −2.87, and neither counts as a result.", "The remaining notes are on the crystal's structure and ground state.", "The magnetic order is undecided, since no order with opposed spins was tried."]}, "run_times": {"this_property": ["r²SCAN relaxation in a fixed cell, 8 runs (10 atoms, 432 k-points, spin-polarised): from 45 s (2 steps) to 93 s (4 steps) on 16 vCPUs (AMD EPYC), summing to 8.2 min."]}}